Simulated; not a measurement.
{"series": "Guests making the same hops into vacancies of amorphous Ta₄N₅, in which only the guest changes", "guest": "K", "host": "amorphous Ta₄N₅", "what": "One K atom on a site of Ta, hopping into a vacancy of that site's element beside it. A real glass needn't diffuse by vacancies, which can close up, above all when it's warm.", "method": "Plane-wave PAW DFT in our DFT code, in neutral cells at the host's own lattice, with a Gaussian smearing of 0.1 eV and no vibrational terms. r²SCAN relaxed the atoms to about 0.025 eV/Å, and ran climbing-image elastic bands to 0.06, at the one k-point (¼, ¼, ¼) and without the program's default test that a top has only one unstable direction. Its energies are single points with a search for lower electronic states, on a shifted 2×2×2 mesh, with a smooth cutoff centred on 510 eV, and are extrapolated to no smearing. PBEsol and RPBE have the same structures, scaled to the host's volume in that functional, with no relaxation or search of their own, so a very low barrier can come out negative. They start from r²SCAN's state, or for a foreign guest from V to Ni afresh, with a moment on it.", "search": "The learned potential PET-MAD-S 1.6 tried 24 random vacancies, each with up to three of its nearest like atoms. 24 stayed open at both ends of a hop with a barrier, and each took its easiest such hop. r²SCAN ran 12 of them for the host's own atom, and these are among those that it confirmed. So they aren't a fair sample of all its sites, and probably favour that atom over a guest. A guest starts from that atom's band. The potential also relaxed three bowed paths for it, and r²SCAN ran the lowest that went another way, if that was about as low. Other neighbours' hops, and the vacancy's way back round the guest, weren't tried.", "definitions": "The substitution energy is that of exchanging a host atom for the guest, with both elements as reservoirs. It and the binding count from any lower state to which the host relaxed once its atom was put back (host_settled_by_eV). A vacancy's formation energy is against its own element too. The binding is positive where the guest makes the vacancy cheaper to form. The barrier is the path's top over its start. The activation over the host's own atom is the guest's barrier, less that atom's on the same hop and less the binding. An element's reference is its crystal, relaxed in each functional: body-centred cubic K; body-centred cubic Ta. A rate is (kT/h) exp(−barrier/kT), with that prefactor assumed, for a guest that is already at the start. It ignores the hop back, and so is no rate of diffusion. Neighbours lie within 0.45 Å of the sum of the two covalent radii. Charges and volumes are Bader's, and are null where the program warned of unstable basins at or beside the guest, and for Be, whose charges proved erratic. Moments are Hirshfeld's, and in a host that is otherwise no magnet a small one on the cell alone may be an artefact. atoms_near lists those within 3.6 Å of the guest, by their x, y and z from it in Å. band is at the one k-point, and gives each image's distance of the guest from its start in Å, and its energy in eV. Of the other bands, an unfinished one was usually stopped as too high, so its top is no saddle, and one to no well ends under 0.05 eV below its top. band's_warnings are the program's own codes. estimated_change_at_a_relaxed_volume_eV comes from the pressures and the bulk modulus, and isn't included in any value.", "lab_check": "This sort of host hasn't been checked. In metallic glasses, changes between guests in the main method's mean activation over the host's own atom missed those in measured activation energies of diffusion by 105% of their size.", "known_errors": "Sites differ, and one guest's barriers in one host scatter by a median 60% of their mean. A missed path leaves a barrier too high. Twice as many bowed paths from another seed moved 48 barriers by a mean of 0.000 eV (0.0% of their mean size). Going from the one k-point to the mesh moved 1309 barriers of voids and vacancies by a mean of 0.05 eV (5% of their mean size), and a 3×3×3 mesh then moved 16 voids' barriers by a mean of 0.02 eV (1% of their mean size). VASP's r²SCAN, on the same structures, differed from 23 barriers by a mean of 0.005 eV (0.5% of their mean size). The test of a top's order left 13 voids' barriers unchanged, 12 of them in metallic glasses. Three more, in trial cells of nitrides, gave no comparison, as the repeat found a lower start. No larger cell was tried.", "the_host": {"cells": "3 periodic cells with no surface, chosen from four or five for a low energy and no strong Bragg peak, though so small a cell can be partly ordered or demixed. Learned potentials quenched them from the melt (NEP89, under 1 GPa, at about 600 K/ps), with springs to keep hot anions from pairing. The learned PET-MAD-S 1.6 annealed each briefly and kept whichever of 330 or more local disturbances, swaps of unlike atoms among them, lowered it, and r²SCAN relaxed it to about zero stress. Such a glass can still settle further, and a deposited film can be more porous, less pure or crystalline.", "atoms_in_a_cell": {"N": 65, "Ta": 52}, "in_r²SCAN_without_spin": {"density_g_cm3": 12.26, "one_cell's_rough_bulk_modulus_GPa": 240, "states_at_the_Fermi_level_per_eV_and_atom": 0.22, "mean_Bader_charges_e": {"N": -1.66, "Ta": 2.08}}}, "over_the_hops": {"on_Ta_sites": {"substitution_energy_eV": {"count": 4, "mean": {"r²SCAN": 2.15, "PBEsol": 2.53, "RPBE": 2.38}, "r²SCAN's_range": [0.42, 3.6], "r²SCAN's_standard_error": 0.66, "methods'_agreement_beyond_0.05_eV": {"on_each_member's_sign": {"agree": 4, "disagree": 0}, "on_each_pair's_order": {"agree": 6, "disagree": 0}}}, "binding_to_the_vacancy_eV": {"count": 1, "mean": {"r²SCAN": -0.5, "PBEsol": -0.56, "RPBE": -0.35}, "methods'_agreement_beyond_0.05_eV": {"on_each_member's_sign": {"agree": 1, "disagree": 0}}}, "barrier_eV": {"count": 1, "mean": {"r²SCAN": 3.2, "PBEsol": 3.25, "RPBE": 2.93}, "methods'_agreement_beyond_0.05_eV": {"on_each_member's_sign": {"agree": 1, "disagree": 0}}}, "activation_over_the_host's_own_atom_eV": {"count": 1, "mean": {"r²SCAN": 2.31, "PBEsol": 2.41, "RPBE": 1.99}, "methods'_agreement_beyond_0.05_eV": {"on_each_member's_sign": {"agree": 1, "disagree": 0}}}}}, "hops": [{"hop": 1, "cell": 1, "between_sites_of": "Ta", "no_barrier": "The guest hardly rests at its start, as its path rises by under 0.05 eV, on the band or in the single points.", "no_binding": "The pair falls from its start with hardly any barrier, so that is no resting place.", "substitution_energy_eV": {"r²SCAN": 3.6, "PBEsol": 4.13, "RPBE": 3.76}, "barrier_of_the_host's_own_atom_eV": {"r²SCAN": 1.34, "PBEsol": 1.49, "RPBE": 1.34}, "vacancy's_formation_energy_with_no_guest_eV": {"PBEsol": 1.95, "RPBE": 0.97}, "in_r²SCAN": {"with_no_vacancy": {"distance_from_the_site_Å": 0.1, "neighbours": {"N": {"count": 7, "shortest_Å": 2.36, "mean_Å": 2.55}, "Ta": {"count": 11, "shortest_Å": 2.91, "mean_Å": 3.38}}, "charge_e": 0.69, "volume_Å³": 13.1, "moment_μB": 0.0}, "at_the_start": {"neighbours": {"N": {"count": 7, "shortest_Å": 2.27, "mean_Å": 2.57}, "Ta": {"count": 12, "shortest_Å": 2.98, "mean_Å": 3.55}}, "charge_e": 0.74, "volume_Å³": 14.1, "moment_μB": 0.0, "atoms_near": "N -1.18 1.82 -0.66; N -0.74 -2.23 -0.65; N 0.02 -1.32 2.06; N 0.62 1.68 1.90; N 1.92 1.58 -0.89; N 2.13 -1.45 -0.68; N 0.02 -0.30 -2.88; Ta 0.74 -2.80 0.71; Ta 0.26 3.01 -1.28; Ta 0.98 0.16 3.20; Ta -1.53 1.30 -2.75; Ta 2.25 2.35 1.00; Ta -1.42 -1.87 -2.54; Ta 1.61 1.18 -2.93; N -2.83 -0.03 2.16; Ta 1.59 -1.78 -2.65"}}}, {"hop": 2, "cell": 1, "between_sites_of": "Ta", "no_barrier": "From both sites the guest relaxed to within 1 Å of one place, so it makes no hop between them.", "no_binding": "The guest's places with and without the vacancy are 2.3 Å apart, so the difference between two sites would count as binding.", "doubts": ["At the start, the guest lies over 1 Å from its place in the hop of the host's own atom."], "substitution_energy_eV": {"r²SCAN": 2.45, "PBEsol": 2.86, "RPBE": 2.6}, "barrier_of_the_host's_own_atom_eV": {"r²SCAN": 0.24, "PBEsol": 0.23, "RPBE": 0.36}, "vacancy's_formation_energy_with_no_guest_eV": {"r²SCAN": 3.36, "PBEsol": 3.97, "RPBE": 2.84}, "host_settled_by_eV": {"r²SCAN": 0.03}, "in_r²SCAN": {"with_no_vacancy": {"distance_from_the_site_Å": 0.3, "neighbours": {"N": {"count": 5, "shortest_Å": 2.37, "mean_Å": 2.55}, "Ta": {"count": 11, "shortest_Å": 2.8, "mean_Å": 3.39}}, "charge_e": 0.69, "volume_Å³": 14.3, "moment_μB": 0.0}, "at_the_start": {"neighbours": {"N": {"count": 6, "shortest_Å": 2.45, "mean_Å": 2.6}, "Ta": {"count": 9, "shortest_Å": 3.18, "mean_Å": 3.65}}, "charge_e": 0.79, "volume_Å³": 16.3, "moment_μB": 0.0, "atoms_near": "N -0.37 0.60 2.35; N 0.92 -1.46 -1.78; N -2.29 0.91 -0.71; N 1.51 2.02 0.61; N -0.18 -2.60 0.73; N 2.55 -0.57 1.05; Ta -0.41 -2.89 -1.26; N -1.46 -1.55 -2.49; Ta 0.94 2.09 2.45; Ta -2.23 0.21 -2.64; Ta 3.29 1.16 0.27; Ta 2.35 -0.71 -2.60"}}}, {"hop": 3, "cell": 3, "between_sites_of": "Ta", "no_barrier": "From both sites the guest relaxed to within 1 Å of one place, so it makes no hop between them.", "left_the_site": "With no vacancy beside it, the guest slid 3.4 Å off the site.", "no_binding": "The guest's places with and without the vacancy are 3.3 Å apart, so the difference between two sites would count as binding.", "doubts": ["Some of these results are doubtful; see the notes after them."], "substitution_energy_eV": {"r²SCAN": 2.14, "PBEsol": 2.5, "RPBE": 2.45}, "barrier_of_the_host's_own_atom_eV": {"r²SCAN": 0.69, "PBEsol": 0.67, "RPBE": 0.8}, "vacancy's_formation_energy_with_no_guest_eV": {"r²SCAN": 1.88, "PBEsol": 2.37, "RPBE": 1.44}, "in_r²SCAN": {"with_no_vacancy": {"distance_from_the_site_Å": 3.4, "neighbours": {"N": {"count": 8, "shortest_Å": 2.41, "mean_Å": 2.74}, "Ta": {"count": 11, "shortest_Å": 2.8, "mean_Å": 3.46}}, "charge_e": 0.7, "volume_Å³": 14.3, "moment_μB": 0.0}, "at_the_start": {"neighbours": {"N": {"count": 7, "shortest_Å": 2.39, "mean_Å": 2.67}, "Ta": {"count": 9, "shortest_Å": 2.84, "mean_Å": 3.43}}, "charge_e": 0.74, "volume_Å³": 14.8, "moment_μB": 0.0, "atoms_near": "N -0.59 1.53 1.73; N 0.76 -0.89 2.21; N 1.29 1.12 -1.86; N -1.50 -2.00 0.51; N -1.75 1.84 -1.22; Ta 1.58 -0.84 -2.21; N 2.64 -1.08 -0.52; N 2.10 2.01 0.70; Ta -0.22 -2.45 1.99; Ta -0.47 1.45 -2.82; N 1.01 -2.74 -1.47; N -0.23 -0.70 -3.23; Ta -0.02 0.41 3.32; Ta -3.08 -0.97 0.96; Ta 1.57 2.89 -0.91"}}, "notes_on_the_results": {"doubts": ["At the start, a host atom lies over 1 Å from its place in the hop of the host's own atom."]}}, {"hop": 4, "cell": 3, "between_sites_of": "Ta", "left_the_site": "With no vacancy beside it, the guest slid 2.3 Å off the site.", "doubts": ["At the start, the guest lies over 1 Å from its place in the hop of the host's own atom.", "Some of these results are doubtful; see the notes after them."], "barrier_eV": {"r²SCAN": 3.2, "PBEsol": 3.25, "RPBE": 2.93}, "end_over_start_eV": {"r²SCAN": 0.42, "PBEsol": 0.72, "RPBE": 0.45}, "substitution_energy_eV": {"r²SCAN": 0.42, "PBEsol": 0.64, "RPBE": 0.71}, "binding_to_the_vacancy_eV": {"r²SCAN": -0.5, "PBEsol": -0.56, "RPBE": -0.35}, "activation_over_the_host's_own_atom_eV": {"r²SCAN": 2.31, "PBEsol": 2.41, "RPBE": 1.99}, "barrier_of_the_host's_own_atom_eV": {"r²SCAN": 1.38, "PBEsol": 1.4, "RPBE": 1.28}, "vacancy's_formation_energy_with_no_guest_eV": {"r²SCAN": 1.38, "PBEsol": 1.85, "RPBE": 1.02}, "log10_of_the_hop's_rate_per_s": {"100 °C": {"r²SCAN": -30.3, "PBEsol": -31.0, "RPBE": -26.6, "spread": 4.4}, "400 °C": {"r²SCAN": -10.8, "PBEsol": -11.2, "RPBE": -8.8, "spread": 2.4}}, "in_r²SCAN": {"with_no_vacancy": {"distance_from_the_site_Å": 2.3, "neighbours": {"N": {"count": 7, "shortest_Å": 2.52, "mean_Å": 2.7}, "Ta": {"count": 12, "shortest_Å": 3.01, "mean_Å": 3.67}}, "charge_e": 0.75, "volume_Å³": 15.2, "moment_μB": 0.0}, "at_the_start": {"neighbours": {"N": {"count": 7, "shortest_Å": 2.51, "mean_Å": 2.7}, "Ta": {"count": 11, "shortest_Å": 2.99, "mean_Å": 3.62}}, "charge_e": 0.75, "volume_Å³": 15.3, "moment_μB": 0.0, "atoms_near": "N 2.49 0.03 0.36; N 0.69 2.25 -1.14; N -0.98 -1.06 -2.19; N -1.20 -2.22 0.78; N -0.51 1.11 2.35; N -2.32 1.20 -0.94; Ta -1.59 -0.92 2.36; Ta -0.35 -2.75 -1.33; N 1.63 -2.36 -1.17; Ta 2.47 1.91 -0.07; Ta -1.10 2.21 -2.21"}, "at_the_top": {"neighbours": {"N": {"count": 6, "shortest_Å": 2.2, "mean_Å": 2.53}, "Ta": {"count": 11, "shortest_Å": 2.79, "mean_Å": 3.46}}, "charge_e": 0.7, "volume_Å³": 13.7, "moment_μB": 0.0, "atoms_near": "N 1.31 1.31 1.19; N -1.36 -0.78 1.66; N -1.08 -1.53 -1.37; N -0.07 0.89 -2.39; N 2.07 -0.53 -1.61; Ta 1.86 1.55 -1.39; Ta -2.69 -1.10 0.09; Ta 0.47 -1.25 -2.66; N -2.87 1.18 -0.60; N 1.16 -2.48 1.70; Ta 0.36 1.33 2.94; N -1.43 1.96 2.19; N 0.74 3.10 -0.73; Ta -2.06 0.73 -2.54; N 1.47 -0.43 3.06; Ta -0.27 -1.71 3.01; Ta 2.93 0.43 1.86"}, "moving_most_across_the_top": "the guest", "at_the_end": {"neighbours": {"N": {"count": 9, "shortest_Å": 2.32, "mean_Å": 2.85}, "Ta": {"count": 12, "shortest_Å": 2.98, "mean_Å": 3.53}}, "charge_e": 0.74, "volume_Å³": 15.0, "moment_μB": 0.0}, "jump_Å": 6.08, "neighbours_left_behind": 17, "other_atoms_that_moved_over_1_Å": [], "band": [[0.0, 0.0], [1.0, 0.72], [2.0, 1.56], [2.9, 2.29], [3.9, 3.15], [4.8, 2.05], [5.5, 0.73], [6.1, 0.48]], "other_bands'_tops_eV": ["3.16"], "moved_with_spin": false, "rise_in_the_cell's_pressure_from_start_to_top_GPa": 1.6, "estimated_change_at_a_relaxed_volume_eV": {"barrier": -0.14}}, "notes_on_the_results": {"doubts": ["At the end, the guest lies over 1 Å from its place in the hop of the host's own atom."]}}], "run_times": ["r²SCAN relaxations and elastic bands in our DFT code, for a hop into a vacancy, 4 runs (116 atoms): 47 to 61 s each on one H200.", "searches for lower electronic states, and single points in r²SCAN, PBEsol and RPBE, in our DFT code, 5 runs (116 to 117 atoms): 42 to 170 s each on one H200.", "a search for paths on the learned potential PET-MAD-S 1.6, 4 runs (116 atoms): 77 to 819 s each on 4 vCPUs (AMD EPYC).", "r²SCAN relaxations and elastic bands in our DFT code, for a hop into a vacancy, 4 runs (116 atoms): 269 to 3,081 s each on 16 vCPUs (AMD EPYC, Intel Xeon).", "searches for lower electronic states, and single points in r²SCAN, PBEsol and RPBE, in our DFT code, 9 runs (116 to 117 atoms): 1,278 to 10,502 s each on 16 vCPUs (AMD EPYC, AMD EPYC 9755, Intel Xeon, Intel Xeon Platinum 8375C).", "r²SCAN relaxations in our DFT code, of a guest on the host's site, 4 runs (117 atoms): 166 to 462 s each on 8 vCPUs (AMD EPYC, Intel Xeon).", "r²SCAN relaxation of an element's crystal in our DFT code, 2 runs (1 atoms): 8 to 11 s each on 8 vCPUs (AMD EPYC).", "PBEsol relaxation of an element's crystal in our DFT code, 2 runs (1 atoms): 7 to 8 s each on 8 vCPUs (AMD EPYC).", "RPBE relaxation of an element's crystal in our DFT code, 2 runs (1 atoms): 8 to 9 s each on 8 vCPUs (AMD EPYC).", "searches for lower electronic states, and single points in r²SCAN, PBEsol and RPBE, in our DFT code, 2 runs (117 atoms): 46 to 49 s each on one H100."]}